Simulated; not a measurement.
{"formula": "BaCa4Ge3", "space_group": "P4/mmm", "property": "electric field gradients and quadrupole couplings", "method": {"name": "r²SCAN", "program": "dft", "known_error": "In our tests on 74 crystals, 83 quadrupole couplings of various elements lay typically 10% from the measured ones, and within 25% four times in five, though small ones can be far off."}, "notes": ["The gradients are for atoms at rest. Vzz is the tensor's principal value of largest size. A coupling is the size of eQVzz/h, for the isotope's tabulated quadrupole moment Q (Stone, IAEA, INDC(NDS)-0833, 2021). A site's number counts its element's sites in the structure's order."], "caution": "Some of these results are doubtful; see the notes after them.", "structure": {"cell": {"a": 5.047, "c": 9.653}, "sites": [["Ba", "1a", 0, 0, 0], ["Ca", "4i", 0, 0.5, 0.3151], ["Ge", "1b", 0, 0, 0.5], ["Ge", "2h", 0.5, 0.5, 0.1329]], "relaxed_in": "r²SCAN", "starting_structure": "a guess, made by putting other elements into another crystal's structure, and relaxing or resizing it with learned potentials"}, "values": {"sites": {"Ba": {"Vzz_1e21_V_per_m2": 6.94, "asymmetry": 0.0, "Vzz_axis": "along c", "isotope": "137Ba", "quadrupole_coupling_size_MHz": 39.6, "highest_NQR_line_MHz": 19.8}, "Ca": {"Vzz_1e21_V_per_m2": -0.5, "asymmetry": 0.95, "isotope": "43Ca", "quadrupole_coupling_size_MHz": 0.491, "highest_NQR_line_MHz": 0.095}, "Ge1": {"Vzz_1e21_V_per_m2": 3.22, "asymmetry": 0.0, "isotope": "73Ge", "quadrupole_coupling_size_MHz": 15.2, "highest_NQR_line_MHz": 2.54}, "Ge2": {"Vzz_1e21_V_per_m2": 8.92, "asymmetry": 0.0, "isotope": "73Ge", "quadrupole_coupling_size_MHz": 42.3, "highest_NQR_line_MHz": 7.05}}}, "ground_state": {"method": "r²SCAN", "program": "dft", "energy_above_hull_meV_per_atom": 85, "magnetic_order": "none"}, "notes_on_the_results": {"notes": ["At Ca, Ge1 and Ge2, a coarser mesh of k-points may change the gradient by up to a quarter, or by 0.04 × 10²¹ V/m² where it is small.", "Where the asymmetry is near 1, Vzz's sign and axis say little."]}, "run_times": {"this_property": ["r²SCAN single point with electric field gradients (8 atoms, 1,536 k-points): 14 s on 16 vCPUs (AMD EPYC).", "r²SCAN single point with electric field gradients (8 atoms, 810 k-points): 21 s on 4 vCPUs (AMD EPYC).", "Together these used 5.1 vCPU-minutes."]}}